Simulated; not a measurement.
{"fragment": "I", "formula": "I", "covered_by": "Cl*, 8 in the cell, or 7.8 a nm²", "face": "Ir(111)", "about": "Part of a network of reactions for the thermal atomic layer deposition of Ir on itself. The slab was cut from the crystal at rev-vdW-DF2's lattice (a = 3.859 Å), and is 11.1 Å thick, with its lowest 67% of atoms held. In rev-vdW-DF2's tests of this slab with Cl, CO and an adatom, a finer k-mesh than the energies' moved an energy of adsorption by up to 0.02 eV (1.0%), a wider cell (where the site was the same) by 0.05 eV (2.3%), and more held layers by 0.06 eV (2.9%), where the percentages are of those energies' mean size.", "method": "Plane-wave PAW DFT in our DFT code. rev-vdW-DF2 made the structures and vibrations, from starts that learned potentials proposed, and r²SCAN+rVV10, optB88-vdW and RPBE are single points on those structures. optB88-vdW is close kin to rev-vdW-DF2, so their agreement shows little. RPBE has no dispersion, so it binds large fragments too weakly, to the slab and to each other. A star marks what is adsorbed. Energies are electronic, with no zero-point energy unless they say so. PET-MAD ran with D3 dispersion. The slab is Ir96, with its lowest 64 atoms held, in a cell of 1.03 nm² by 27.5 Å, with a dipole correction. Its k-mesh is 2×2 shifted for structures and 3×3 shifted for energies, which are extrapolated from a Gaussian smearing of 0.2 eV. Each energy had a search for lower electronic states. rev-vdW-DF2's also tested for a magnet, and the other methods have spin only where it found one. In a bond or a structure the slab's atoms are marked (s) and the layer's (l), and z is from the slab's highest atom under the layer alone. Atoms count as bonded within 1.22 times the sum of their covalent radii plus 0.1 Å, and hollows of different stacking aren't told apart. Wavenumbers are with the slab held still, so by the reduced mass the stretch of a bond to one of its atoms is too low, by up to about half where that atom is much the lighter. The layer is held still too, so the stretch of a heavy atom's bond to one of its light atoms can be several times too low. The layer's copies are spectators, and whatever the equation names is added to them. Every structure has that same count, which stay whole on the slab but are arranged anew, and its energy is taken against the layer alone, as its own search arranged it, which needn't be the lowest way. What is added can squeeze the spectators into the rest of a small cell, which can cost more than on a wide face at this coverage. Only a metal atom that is added, bare or in a complex, may bond to spectators, and not if one of its ligands is their like. Any other bond to one counts as another species, and so as another step. Whether such a layer would form, or last at a process's temperature, isn't tested here.", "the_layer_alone_in_rev-vdW-DF2": {"copies_by_their_bonds": {"Cl to 1 Ir": 4, "Cl to 3 Ir": 4}}, "known_errors": ["Against 9 binding energies of H, O and small molecules on Ru, Rh and Ir, derived from measurements, the mean absolute error was 0.33 eV (29% of the mean size) in rev-vdW-DF2, 0.49 (43%) in r²SCAN+rVV10, 0.33 (29%) in optB88-vdW and 0.29 (25%) in RPBE. In rev-vdW-DF2, all of them were too strong. RPBE's error is mostly that of NH₃ and two alkanes, which it binds too weakly or not at all. In rev-vdW-DF2, 7 differences between them of over 0.2 eV (0.61 on average) were 25% off, and 100% had the right sign. So rev-vdW-DF2 missed our pass mark (0.2 eV and 25%, with differences under 50% off and 85% right in sign). Trends between faces are barely tested. No measured case had a halogen, a precursor or a large ligand, or was on Mo or a compound.", "That check is of clean faces. Among spectators only two values were checked, water's binding among O on Ru and CO's barrier to burning among O on Rh (with 0.44 of a layer, against the measured 0.5), and the mean absolute error was 0.18 eV (20% of the mean size) in rev-vdW-DF2, 0.33 (37%) in r²SCAN+rVV10, 0.18 (21%) in optB88-vdW and 0.27 (30%) in RPBE. These are too few for a pass.", "A lower arrangement may exist. A fragment that is no step's reactant has seldom had such a start.", "Of 161 random states and tops on covered faces, a search twice as long from another seed found one lower by over 0.1 eV for 29 (18%), by 1.12 eV at most, and only a higher one for 25. It found one for 1 of the 2 that had none.", "In 14 random cases with no spin in the narrower cells, VASP's r²SCAN+rVV10 gave the saddles' heights over their two ends within 0.008 eV of this program's on average (1.0% of their mean size), and 0.04 eV at worst."], "search": "The learned potential PET-MAD relaxed 72 starts, and then 32 changes to the lowest. Some were set aside, as it bonded to a spectator (16 starts). Another learned potential relaxed the lowest again. DFT relaxed 5 of the proposed structures.", "reaction": "I(g) → I*", "its_energy_eV": {"covered": {"rev-vdW-DF2": -2.12, "r²SCAN+rVV10": -2.19, "optB88-vdW": -2.1, "RPBE": -1.12, "range": "1.07 eV, 57% of their mean size (0.09 eV without RPBE)", "signs": "agree"}, "clean": {"rev-vdW-DF2": -3.13, "r²SCAN+rVV10": -3.35, "optB88-vdW": -3.02, "RPBE": -2.37}}, "rise_from_the_clean_face_eV": {"rev-vdW-DF2": 1.01, "r²SCAN+rVV10": 1.16, "optB88-vdW": 0.92, "RPBE": 1.25, "range": "0.33 eV, 30% of their mean size (0.24 eV without RPBE)", "signs": "agree"}, "in_rev-vdW-DF2": {"bonded": "I to 3 Ir", "bonded_on_the_clean_face": "I to 3 Ir", "bonds_to_the_slab_Å": {"I1–Ir(s)": [2.69, 2.74, 2.79]}, "bader_charge_e": 0.17, "work_function_eV": {"the_layer_alone": 6.01, "with_it": 5.78}, "wavenumbers_cm-1": "71 76 132", "to_the_nearest_spectators_Å": ["I1–Cl(l) 3.60", "I1–Cl(l) 3.60", "I1–Cl(l) 3.63"], "structure_Å": "I1 0.00 0.00 2.15; Ir(s) -1.32 -0.71 -0.08; Ir(s) 1.41 -0.69 -0.09; Ir(s) 0.05 1.64 -0.11; Cl(l) 1.48 -3.28 1.99; Cl(l) 2.10 2.91 2.00; Cl(l) -2.10 2.95 2.00"}, "run_times": ["a search for a fragment's layers with the learned potential PET-MAD (112 atoms): 2,053 s on 16 vCPUs (AMD EPYC).", "anneals by molecular dynamics, and relaxations with a learned potential, and not DFT (104 atoms): 101 s on one shared H100.", "relaxations with a learned potential, and not DFT, 2 runs (104 to 105 atoms): 1 to 2 s each on one shared H100.", "rev-vdW-DF2 relaxation of a slab in our DFT code, 10 runs (104 to 105 atoms): 65 to 333 s each on 16 vCPUs (AMD EPYC, Intel Xeon).", "rev-vdW-DF2 single point on a slab in our DFT code, with a search for lower electronic states, 3 runs (104 to 105 atoms): 75 to 574 s each on 16 vCPUs (AMD EPYC).", "a search for a fragment's poses with the learned potential PET-MAD (97 atoms): 98 s on 16 vCPUs (AMD EPYC).", "a search for a fragment's poses among spectators with the learned potential PET-MAD (105 atoms): 424 s on 16 vCPUs (Intel Xeon).", "r²SCAN+rVV10 single point on a slab in our DFT code, with a search for lower electronic states, 2 runs (104 to 105 atoms): 242 to 248 s each on 16 vCPUs (AMD EPYC).", "optB88-vdW single point on a slab in our DFT code, with a search for lower electronic states, 2 runs (104 to 105 atoms): 56 to 95 s each on 16 vCPUs (AMD EPYC, Intel Xeon).", "RPBE single point on a slab in our DFT code, with a search for lower electronic states, 2 runs (104 to 105 atoms): 60 to 114 s each on 16 vCPUs (AMD EPYC, Intel Xeon).", "rev-vdW-DF2 force constants of an adsorbate by finite differences in our DFT code (105 atoms): 250 s on 16 vCPUs (AMD EPYC)."]}